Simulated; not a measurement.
{"formula": "Na2C3O2", "space_group": "C2/c", "property": "phonon spectrum", "method": {"name": "harmonic phonons by finite displacements in r²SCAN", "program": "The DFT code for the forces and phonopy 4.13 for the interpolation, with our own scripts for the force constants and sums", "known_error": "In our tests of r²SCAN on insulators without moments, the highest optical frequency at Γ, without any longitudinal shift, was typically 1.3% from the measured one (91 crystals) and the entropy at 298 K 1.2% (62), with nine in ten within about 6 and 4%, but one soft polar mode was 30% too low."}, "notes": ["The force constants are from frozen waves at 6 distinct wavevectors, on a superlattice that is at least 11 Å across.", "The LO–TO splitting is from Born charges and ε∞ found by perturbation theory with r²SCAN.", "The optical frequencies at Γ are without the shift of the longitudinal modes.", "The sums over the modes are given whether or not the crystal survives to each temperature, and leave out anharmonicity and thermal expansion.", "An instability between the calculated wavevectors could be missed, as could a weak one to a uniform strain.", "The Debye temperature is that of a Debye spectrum with the same mean frequency, and can lie far from the usual one, which rests on the sound waves.", "The dispersion's lines are in the reciprocal axes of the conventional cell, and run from Γ up to the wave that doubles the primitive cell. A point with * is interpolated, which is least sure for the lowest branches, and can make a real mode imaginary. At ζ = 0 the longitudinal modes have their shift for that direction.", "Wavevectors q are in the reciprocal axes of the conventional cell.", "The remaining notes are on the crystal's structure and ground state.", "The gap in r²SCAN is typically 20 to 30% too narrow, by our tests."], "structure": {"cell": {"a": 9.314, "b": 7.281, "c": 6.322, "beta": 119.44}, "sites": [["Na", "8f", 0.1858, 0.1211, 0.2333], ["C", "4e", 0, 0.495, 0.25], ["C", "4e", 0, 0.6949, 0.25], ["C", "4e", 0, 0.8647, 0.25], ["O", "8f", 0.1376, 0.4147, 0.3331]], "relaxed_in": "r²SCAN", "starting_structure": "a measured one from the Crystallography Open Database"}, "values": {"has_imaginary_modes": false, "highest_frequency_cm-1": 2070, "optical_frequencies_at_gamma_cm-1": [100, 101, 130, 150, 152, 154, 159, 170, 171, 174, 176, 179, 182, 193, 201, 210, 211, 226, 236, 236, 241, 267, 277, 292, 321, 601, 602, 636, 640, 795, 820, 895, 896, 1351, 1363, 1561, 1576, 2064, 2067], "highest_longitudinal_frequency_at_gamma_cm-1": 2070, "frequencies_at_zone_boundary_cm-1": {"q = (1, 0, 0)": [30, 91, 99, 106, 113, 115, 117, 121, 138, 152, 158, 164, 180, 189, 192, 194, 201, 204, 215, 228, 228, 231, 243, 256, 277, 277, 303, 320, 602, 605, 635, 638, 795, 820, 895, 898, 1365, 1373, 1544, 1619, 2064, 2069], "q = (1/2, 1/2, 0)": [65, 78, 91, 97, 119, 132, 139, 140, 152, 160, 164, 167, 170, 184, 188, 196, 197, 202, 212, 220, 224, 236, 237, 242, 277, 277, 310, 313, 599, 601, 637, 638, 795, 820, 897, 903, 1355, 1386, 1554, 1609, 2066, 2069], "q = (0, 0, 1/2)": [66, 66, 73, 73, 121, 121, 144, 144, 153, 153, 174, 174, 180, 180, 191, 191, 203, 203, 218, 218, 226, 226, 239, 239, 272, 272, 326, 326, 602, 602, 638, 638, 812, 812, 896, 896, 1358, 1358, 1574, 1574, 2066, 2066], "q = (1/2, 1/2, 1/2)": [67, 92, 109, 112, 121, 124, 129, 144, 148, 158, 166, 170, 171, 178, 182, 191, 198, 199, 211, 218, 233, 234, 241, 254, 276, 283, 300, 308, 599, 602, 636, 638, 809, 809, 898, 900, 1361, 1377, 1564, 1587, 2066, 2067], "q = (1, 0, 1/2)": [77, 77, 95, 95, 106, 106, 134, 134, 148, 148, 170, 170, 178, 178, 187, 187, 202, 202, 218, 218, 226, 226, 250, 250, 288, 288, 306, 306, 603, 603, 636, 636, 809, 809, 896, 896, 1366, 1366, 1587, 1587, 2066, 2066]}, "dispersion_cm-1": {"(ζ, 0, 0)": {"ζ = 0": [0, 0, 0, 100, 101, 130, 150, 152, 154, 159, 170, 171, 174, 179, 181, 187, 193, 210, 211, 219, 226, 236, 241, 267, 277, 278, 314, 321, 601, 602, 636, 640, 795, 820, 895, 896, 1351, 1363, 1561, 1643, 2064, 2067], "ζ = 1/2*": [55, 65, 100, 105, 113, 119, 128, 129, 141, 158, 162, 166, 167, 177, 185, 192, 196, 206, 210, 222, 224, 235, 251, 268, 274, 278, 308, 321, 602, 603, 636, 637, 795, 820, 896, 898, 1357, 1370, 1553, 1631, 2064, 2068], "ζ = 1": [30, 91, 99, 106, 113, 115, 117, 121, 138, 152, 158, 164, 180, 189, 192, 194, 201, 204, 215, 228, 228, 231, 243, 256, 277, 277, 303, 320, 602, 605, 635, 638, 795, 820, 895, 898, 1365, 1373, 1544, 1619, 2064, 2069]}, "(0, ζ, 0)": {"ζ = 0": [0, 0, 0, 100, 101, 130, 150, 152, 154, 159, 171, 174, 176, 179, 179, 182, 193, 201, 210, 215, 226, 236, 236, 267, 277, 288, 292, 321, 601, 603, 636, 640, 795, 820, 895, 904, 1351, 1412, 1561, 1576, 2067, 2070], "ζ = 1/2*": [35, 55, 100, 107, 113, 128, 129, 149, 151, 155, 164, 172, 183, 184, 192, 193, 196, 201, 211, 218, 233, 235, 240, 249, 272, 276, 299, 314, 598, 603, 637, 638, 795, 819, 894, 905, 1354, 1398, 1549, 1599, 2065, 2070], "ζ = 1": [30, 91, 99, 106, 113, 115, 117, 121, 138, 152, 158, 164, 180, 189, 192, 194, 201, 204, 215, 228, 228, 231, 243, 256, 277, 277, 303, 320, 602, 605, 635, 638, 795, 820, 895, 898, 1365, 1373, 1544, 1619, 2064, 2069]}, "(0, 0, ζ)": {"ζ = 0": [0, 0, 0, 100, 101, 130, 150, 152, 155, 159, 170, 171, 174, 178, 179, 193, 199, 210, 211, 217, 226, 236, 241, 243, 269, 277, 321, 345, 601, 602, 636, 640, 804, 820, 895, 896, 1351, 1363, 1561, 1588, 2064, 2067], "ζ = 1/4*": [34, 40, 78, 91, 94, 128, 134, 150, 156, 166, 168, 174, 175, 182, 187, 190, 203, 206, 209, 218, 226, 236, 238, 240, 270, 275, 321, 338, 601, 602, 636, 639, 806, 817, 895, 896, 1354, 1362, 1565, 1584, 2065, 2067], "ζ = 1/2": [66, 66, 73, 73, 121, 121, 144, 144, 153, 153, 174, 174, 180, 180, 191, 191, 203, 203, 218, 218, 226, 226, 239, 239, 272, 272, 326, 326, 602, 602, 638, 638, 812, 812, 896, 896, 1358, 1358, 1574, 1574, 2066, 2066]}}, "density_of_states": {"bin_width_cm-1": 200, "percent_of_modes": [40, 27, 1, 9, 8, 0, 5, 4, 1, 0, 5]}, "mean_frequency_cm-1": 502, "mean_frequency_by_element_cm-1": {"Na": 172, "C": 738, "O": 478}, "debye_temperature_of_the_mean_frequency_K": 963, "widest_gap_cm-1": 446, "branch_groups": [{"branches": 28, "range_cm-1": [0, 344], "kinetic_energy_percent": {"Na": 43, "C": 31, "O": 26}}, {"branches": 2, "range_cm-1": [598, 605], "kinetic_energy_percent": {"O": 55, "C": 45}}, {"branches": 2, "range_cm-1": [635, 640], "kinetic_energy_percent": {"C": 66, "O": 34}}, {"branches": 2, "range_cm-1": [795, 820], "kinetic_energy_percent": {"C": 87, "O": 13}}, {"branches": 2, "range_cm-1": [894, 905], "kinetic_energy_percent": {"O": 58, "C": 42}}, {"branches": 2, "range_cm-1": [1351, 1412], "kinetic_energy_percent": {"C": 59, "O": 41}}, {"branches": 2, "range_cm-1": [1544, 1644], "kinetic_energy_percent": {"C": 69, "O": 31}}, {"branches": 2, "range_cm-1": [2064, 2070], "kinetic_energy_percent": {"C": 100}}], "zero_point_energy_meV_per_atom": 93.4, "vibrational_free_energy_meV_per_atom": {"50 K": 93, "100 K": 91, "200 K": 80, "298 K": 62, "600 K": -27, "1000 K": -196}, "vibrational_entropy_J_per_K_mol_atoms": {"50 K": 1.5, "100 K": 6.1, "200 K": 14.7, "298 K": 21.2, "600 K": 34.7, "1000 K": 46.1}, "isochoric_heat_capacity_J_per_K_mol_atoms": {"50 K": 3.6, "100 K": 9.7, "200 K": 15.0, "298 K": 17.4, "600 K": 21.1, "1000 K": 23.1}, "isochoric_specific_heat_at_298_K_J_per_g_K": 1.07, "mean_on_site_force_constant_N_per_m": {"Na": 45, "C": 680, "O": 401}, "rms_displacement_along_one_axis_at_298_K_Å": {"Na": 0.14, "C": 0.125, "O": 0.135}, "rms_displacement_along_one_axis_at_0_K_Å": {"Na": 0.071, "C": 0.069, "O": 0.07}, "rms_displacement_by_axis_at_298_K_Å": {"Na": {"a": 0.154, "b": 0.127, "c": 0.144}, "C": {"a": 0.144, "b": 0.102, "c": 0.136}, "O": {"a": 0.137, "b": 0.122, "c": 0.151}}}, "ground_state": {"method": "r²SCAN", "program": "dft", "energy_above_hull_meV_per_atom": 327, "magnetic_order": "none"}, "notes_on_the_results": {"notes": ["The zone's boundary is listed only where a wave doubles the cell. The softest mode there has 49% of its kinetic energy on Na, 27% on O and 23% on C, and moves the atoms mostly along a. C moves furthest."]}, "run_times": {"this_property": ["r²SCAN single point, 25 runs (14 atoms, 4×4×4 k-mesh): 11 to 17 s each on 4 vCPUs (AMD EPYC), summing to 5.9 min.", "r²SCAN single point, 76 runs (28 atoms, 32 k-points): 5 to 14 s each on 16 vCPUs (AMD EPYC), summing to 11 min.", "r²SCAN DFPT permittivity and Born charges with their ground state (14 atoms, 48 k-points, further k-points of its own for the field's response): 11 s on 16 vCPUs (AMD EPYC).", "phonopy, phonon spectrum and thermal properties from given force constants (14 atoms): 11 s on 4 vCPUs (Intel Xeon).", "phonopy, phonon density of states from given force constants (14 atoms): 4 s on 4 vCPUs (Intel Xeon).", "phonopy, phonon dispersion from given force constants (14 atoms): 2 s on 4 vCPUs (Intel Xeon).", "Together these used 3.5 vCPU-hours."]}}